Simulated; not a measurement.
{"formula": "Rb3Ti2Cl9", "space_group": "Cmc2_1", "property": "band gap and magnetic moments under pressure", "method": {"name": "r²SCAN+U+rVV10 (U = 1.4 eV on Ti), from cells of slightly less and more volume with the shape and atoms relaxed, at 0 K", "program": "dft", "known_error": "In our tests of r²SCAN on nine mostly stiff crystals without moments, the gap's dE/d ln V was on average 1.0 eV from the measured one and its dE/dP 7 meV per GPa, though a soft crystal's error per GPa can be many times that, and those tests say nothing of a magnet's slopes."}, "notes": ["The remaining notes are on the crystal's structure and ground state.", "In our tests on five chlorides and bromides, the gap in r²SCAN with a U was up to 1.5 eV too narrow.", "r²SCAN+U+rVV10 can choose the wrong magnetic order, or give one to a crystal that really has none.", "A U can give moments to a compound with one d electron that really has none, as it does the metal SrVO₃, and VO₂, whose ions really pair.", "With a U, an order of the d orbitals can distort a crystal far more than it really does."], "caution": "Some of these results are doubtful; see the notes after them.", "structure": {"cell": {"a": 6.972, "b": 12.233, "c": 17.652}, "sites": [["Rb", "4a", 0, 0.0071, 0], ["Rb", "4a", 0, 0.3246, 0.3247], ["Rb", "4a", 0, 0.3365, 0.6774], ["Ti", "4a", 0, 0.3373, 0.0951], ["Ti", "4a", 0, 0.3428, 0.9085], ["Cl", "4a", 0, 0.1707, 0.1634], ["Cl", "4a", 0, 0.1785, 0.838], ["Cl", "4a", 0, 0.4986, 0.0048], ["Cl", "8b", 0.2375, 0.2592, 0.0004], ["Cl", "8b", 0.245, 0.4253, 0.8386], ["Cl", "8b", 0.2481, 0.0867, 0.6632]], "relaxed_in": "r²SCAN+U+rVV10 (U = 1.4 eV on Ti)", "starting_structure": "a calculated one from the Materials Cloud three-dimensional crystals database, as copied in the data set Massive Atomic Diversity"}, "values": {"gap_slope_with_pressure_meV_per_GPa": -62.1, "gap_slope_with_log_volume_eV": 1.12, "least_direct_gap_slope_with_log_volume_eV": 1.12, "log_moment_slope_with_log_volume": 0.05, "hydrostatic_bulk_modulus_GPa": 18.0}, "ground_state": {"method": "r²SCAN+U+rVV10", "program": "dft", "energy_above_hull_meV_per_atom": 0, "band_gap_eV": 1.51, "magnetic_order": "ferromagnetic", "kind_of_order_is_decided_in_this_method": false}, "notes_on_the_results": {"notes": ["With 2% less and more volume (steps of 0.02 in ln V), and the shape and atoms relaxed, in the same magnetic order, the pressure changes by +0.39 and −0.33 GPa, which is a bulk modulus of 18.0 GPa. Each 1% of volume changes a by 0.31%, b by 0.31% and c by 0.39%.", "The r²SCAN+U+rVV10 gap changes by −23 meV when squeezed and by +22 meV when stretched, so dE/d ln V is 1.12 eV and dE/dP is −62.1 meV per GPa.", "The gap stays direct, so the least direct gap has nearly the same slope.", "The integral of the spin density's size, which is 0.16 μB per atom, changes by −0.11% when squeezed and by +0.10% when stretched, so d ln m/d ln V is 0.05. The net moment doesn't change.", "Its elastic constants didn't settle whether the structure is mechanically stable, and these results are for it with its symmetry kept.", "The remaining notes are on the crystal's structure and ground state.", "The crystal's relaxation began in space group P6_3/mmc with 28 atoms in the primitive cell, and didn't keep that symmetry.", "The magnetic order is undecided, since the lowest states are too close to rank with confidence.", "The gap depends on the order: in r²SCAN+U+rVV10 and on the same k-points, another state, with opposed spins and no net moment, has a gap that is 0.05 eV wider."]}, "run_times": {"this_property": ["r²SCAN+U+rVV10 relaxation in a fixed cell, 6 runs (28 atoms, 81 k-points, spin-polarised): from 82 s (1 step) to 4.5 min (6 steps) on 16 vCPUs (AMD EPYC), summing to 18 min.", "r²SCAN+U+rVV10 single point with band energies, 3 runs (28 atoms, 81 k-points, spin-polarised): from 74 s to 86 s (both of those: bands at 32 k-points) on 16 vCPUs (AMD EPYC), summing to 3.9 min.", "Together these used 5.9 vCPU-hours."]}}